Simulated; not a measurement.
{"formula": "MgPt7Sb2", "space_group": "I4/mmm", "property": "relaxed structure and formation energy", "method": {"name": "r²SCAN", "program": "our DFT code", "known_error": "On compounds other than oxides and halides in our tests, it missed measured formation enthalpies by 0.06 eV per atom and volumes by 1.6% on average. Its competing phases and elements may have used any of our builds. Put on one zero, their energies agreed within 0.13 meV per atom in nine of ten, but about one magnetic run in fifty ended in another state."}, "notes": ["A learned potential took the relaxation's first steps, and DFT finished it. No distortion of lower symmetry was looked for, except any that an order of spins or orbitals brings, so the crystal may be unstable against one.", "The values with spin–orbit coupling rest on a further run, with no atom moved. All the others leave it out. In our tests on six compounds, our DFT code and VASP differed by 0.01 eV per atom on average in the coupling's effect on the formation energy.", "The hull is built from a list of measured and predicted phases of these elements, in the same method. Most of those were relaxed by a learned potential and then loosely by DFT, which in a few left the potential's cell as it was.", "In our tests the cohesive energies of 22 transition metals missed by 0.4 eV per atom on average, and a compound carries its elements' errors in proportion.", "The states at the Fermi level are averaged over about 0.1 eV.", "A label such as Pt1 counts that element's sites, in the structure's order.", "The formation energy is relative to hcp Mg, fcc Pt and rhombohedral Sb.", "Our list of phases has no other structure of this formula, so none was compared."], "structure": {"cell": {"a": 3.952, "c": 22.655}, "sites": [["Mg", "2a", 0, 0, 0], ["Pt", "2b", 0, 0, 0.5], ["Pt", "4d", 0, 0.5, 0.25], ["Pt", "8g", 0, 0.5, 0.0874], ["Sb", "4e", 0, 0, 0.3323]], "relaxed_in": "r²SCAN", "before_relaxation": {"source": "a calculated one from the Alexandria database", "space_group": "I4/mmm", "cell": {"a": 3.98, "c": 22.873}, "sites": [["Mg", "2a", 0, 0, 0], ["Pt", "2b", 0, 0, 0.5], ["Pt", "4d", 0, 0.5, 0.25], ["Pt", "8g", 0, 0.5, 0.0874], ["Sb", "4e", 0, 0, 0.3325]]}}, "values": {"formation_energy_eV_per_atom": -0.458, "energy_above_hull_meV_per_atom": 17, "cohesive_energy_eV_per_atom": 5.11, "band_gap_eV": 0.0, "states_at_fermi_level_per_eV_per_atom": 0.44, "unenhanced_sommerfeld_coefficient_mJ_per_K2_per_mol_of_atoms": 1.04, "density_g_per_cm3": 15.33, "volume_Å3_per_atom": 17.69, "magnetic_order": "none", "formation_energy_with_spin_orbit_eV_per_atom": -0.413, "band_gap_with_spin_orbit_eV": 0.0, "states_at_fermi_level_with_spin_orbit_per_eV_per_atom": 0.46, "dimensions_of_bonding": 3, "is_polar": false, "nearest_neighbours_Å": {"Pt–Sb": 2.69, "Mg–Pt": 2.79}, "neighbours": {"Mg": "12 Pt (4 at 2.79 and 8 at 2.80 Å) [cuboctahedron]", "Pt1": "4 Mg at 2.79 Å and 8 Pt at 2.80 Å [cuboctahedron]", "Pt2": "4 Sb at 2.72 Å and 4 Pt at 2.79 Å", "Pt3": "2 Sb at 2.69 Å, 6 Pt (4 at 2.79 and 2 at 2.80 Å) and 2 Mg at 2.80 Å", "Sb": "8 Pt (4 at 2.69 and 4 at 2.72 Å) [distorted cube]"}, "shortest_distances_of_other_pairs_Å": {"Mg–Mg": 3.95, "Sb–Sb": 3.95}, "lowest_mixture_of_other_formulas": [{"formula": "MgPt5Sb", "space_group": "P4/mmm", "share_of_atoms": 0.7, "formation_energy_eV_per_atom": -0.535, "structure_is_by_analogy": true}, {"formula": "Pt5Sb2", "space_group": "Cmcm", "share_of_atoms": 0.175, "formation_energy_eV_per_atom": -0.302, "structure_is_by_analogy": true}, {"formula": "Pt3Sb2", "space_group": "R32", "share_of_atoms": 0.125, "formation_energy_eV_per_atom": -0.387, "structure_is_from": "our own calculations"}], "energy_above_that_mixture_meV_per_atom": 17}, "notes_on_the_results": {"notes": ["The relaxed crystal is itself among the listed phases, one from Alexandria.", "No lower state came from starting with parallel spins."]}, "run_times": {"relaxation_and_ground_state": ["The learned potential PET-MAD, first guess at the structure, which DFT may not use (10 atoms): 15 s on 4 vCPUs (AMD EPYC).", "Our DFT code, r²SCAN single point, 5 runs (10 atoms): from 8 s (243 k-points, light settings) to 24 s (675 k-points) on 4 vCPUs (AMD EPYC), summing to 71 s.", "Our DFT code, r²SCAN relaxation (10 atoms, 200 k-points, 5 steps): 21 s on 4 vCPUs (AMD EPYC).", "Our DFT code, r²SCAN single point with band energies (10 atoms, 256 k-points, bands at 119 k-points): 10 s on 16 vCPUs (AMD EPYC).", "Our DFT code, r²SCAN single point with density of states (10 atoms, 144 k-points, 1,152-point k-mesh for the density of states): 22 s on 4 vCPUs (AMD EPYC).", "Our DFT code, r²SCAN+SOC single point with density of states (10 atoms, 144 k-points, 1,152-point k-mesh for the density of states): 17 s on 16 vCPUs (AMD EPYC).", "Together these used 16 vCPU-minutes."]}}